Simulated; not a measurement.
{"formula": "Y3Te2S", "space_group": "I4/mmm", "property": "optical response and colour of a metal", "method": {"name": "r²SCAN+rVV10", "program": "dft", "known_error": "In our tests on 21 metals, its reflectance near 633 nm missed the measured one by 4 percentage points in the median, but by 19 to 28 in copper, TiN and AuAl₂, and in an earlier test by 38 in VN."}, "notes": ["The spectrum is that of independent particles, without local fields or spin–orbit coupling. The free electrons' damping isn't calculated, but taken as 0.1 eV. The transitions between bands are smeared by 0.1 eV, and their lifetimes, which would smooth peaks and dips, are left out.", "A reflectance is a flat surface's at normal incidence, and the colour is that of its mirror reflection in daylight. They and ε are means over polarisations. The film is free-standing and has that mean ε, and the sunlight is AM1.5G. The sphere is far smaller than the wavelength, and a value for a range is a mean over photon energy. The dip is the lowest clear local minimum from 390 to 750 nm, and its place is only rough.", "The lowest plasmon is taken as the first energy at which ε₁ rises through zero with an ε₂ under 2, or under 5 if that zero is sharp. The strongest peak of energy loss can lie far higher."], "values": {"unscreened_plasma_energy_of_free_electrons_eV": 3.89, "least_unscreened_plasma_energy_over_polarisations_eV": 0.99, "polarisation_of_plasmon_and_onset": "across c", "lowest_plasmon_eV": 2.24, "interband_onset_eV": null, "width_of_clear_window_above_plasmon_eV": 0.0, "reflectance_percent": {"450 nm": 18, "550 nm": 28, "633 nm": 56, "650 nm": 60}, "permittivity_at_633_nm": {"ε1": -2.6, "ε2": 6.6}, "dip_in_reflectance": {"wavelength_nm": 440, "reflectance_percent": 18}, "interband_ε2": {"0.5 eV": 33, "0.75 eV": 25, "1 eV": 15, "1.25 eV": 15, "1.5 eV": 13, "2 eV": 6.1, "3 eV": 3.1, "5 eV": 9.3}, "plasmonic_quality_−ε1/ε2_at_633_nm": 0.39, "colour_CIELAB": {"L*": 64, "a*": 19, "b*": 23, "C*": 30}, "sunlight_absorbed_by_an_opaque_piece_percent": 46, "daylight_through_a_10_nm_film_percent": 61, "width_of_hyperbolic_range_eV": 0.54, "absorption_of_a_small_sphere_in_water_um2_per_um3": {"400 to 700 nm": 29, "700 to 1350 nm": 9.2}, "mean_interband_ε2_from_800_to_2500_nm": 20}, "structure": {"cell": {"a": 4.156, "c": 18.41}, "sites": [["Y", "2a", 0, 0, 0], ["Y", "4e", 0, 0, 0.3589], ["Te", "4e", 0, 0, 0.1741], ["S", "2b", 0, 0, 0.5]], "relaxed_in": "r²SCAN+rVV10", "starting_structure": "a calculated one from the Alexandria database"}, "ground_state": {"method": "r²SCAN+rVV10", "program": "dft", "energy_above_hull_meV_per_atom": 94, "magnetic_order": "none"}, "notes_on_the_results": {"notes": ["The free electrons' plasma energy is 3.89 eV (4.7 across c and 1.0 along c). The plasmon is given for light polarised across c, where the crystal conducts best. With the transitions between bands, the lowest plasmon lies at 2.24 eV, where that polarisation's ε₁ rises through zero and ε₂, with the free electrons' part, is 1.9. By axis, the lowest plasmons are: 2.24 eV across c and none under 8 eV (a zero at 0.16 eV is too damped) along c.", "Up to 8 eV, the mean ε₂ of the transitions between bands has local peaks of 36 at 0.6 eV and 9.9 at 5.1 eV. For light polarised across c, the ε₂ of the transitions between bands is already over 1 at 0.3 eV, the lowest energy that is looked at, so no onset is given. It is over 1 at the plasmon, so no clear window, in which it would stay under 1, opens there.", "At 633 nm, depending on the polarisation, it reflects 57% across c and 53% along c, a contrast of 4 points.", "Between 0.5 and 5 eV, a small sphere of it in water absorbs with its most prominent peak at 1.92 eV, where its cross-section for each volume is 66 μm² per μm³ and ε is −3.2 + 2.2i for the polarisation that absorbs most. The sphere's plasmon needs ε₁ near −3.5 and a small ε₂.", "From 0.63 eV to 1.17 eV the crystal is hyperbolic: ε₁ is negative for one polarisation and positive for another, and in both larger in size than ε₂. The loss matters least at 0.96 eV, where ε is −28 + 17i across c and 25 + 17i along c. Its lower end is set by the negative ε₁, and just beyond it ε is −53 + 55i across c. Its upper end is set by the positive ε₁, and just beyond it ε is 26 + 26i along c."]}, "run_times": {"this_property": ["r²SCAN+rVV10 single point with independent-particle optics (6 atoms, 512 k-points, 97 bands, k·p interpolation between the k-points): 78 s on 4 vCPUs (Intel Xeon)."]}}